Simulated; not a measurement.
{"formula": "Fe4B3", "space_group": "Pnma", "property": "relaxed structure and formation energy", "method": {"name": "r²SCAN", "program": "dft", "known_error": "On magnetic metals in our tests, it missed measured formation enthalpies by 0.08 eV per atom and volumes by 2% on average. Its competing phases and elements may have used any of our builds. Put on one zero, their energies agreed within 0.13 meV per atom in nine of ten, but about one magnetic run in fifty ended in another state."}, "notes": ["A learned potential took the relaxation's first steps, and DFT finished it. No distortion of lower symmetry was looked for, except any that an order of spins or orbitals brings, so the crystal may be unstable against one.", "The hull is built from a list of measured and predicted phases of these elements, in the same method. Most of those were relaxed by a learned potential and then loosely by DFT, which in a few left the potential's cell as it was.", "In our tests the cohesive energies of 22 transition metals missed by 0.4 eV per atom on average, and a compound carries its elements' errors in proportion.", "The states at the Fermi level are averaged over about 0.1 eV.", "A label such as Fe1 counts that element's sites, in the structure's order.", "The formation energy is relative to ferromagnetic bcc Fe and α-rhombohedral B.", "r²SCAN puts the magnetic metals Cr, Fe and Co too low in energy beside many of their compounds, so one that has been made can seem unstable, most of all where that element is among its competing phases. In our tests, the formation energies of CoSb, Co₂P, Zr₂Co, HfCo₂, FeGe, FeSi and Cr₃Si lay about 0.1 to 0.2 eV per atom above measured ones, but those of Pt's alloys with Cr or Fe (CrPt₃, FePt, FePt₃ and Fe₃Pt) lay about as far below.", "r²SCAN can give a metal moments that are too large, or that the real one lacks, and can choose the wrong order."], "structure": {"cell": {"a": 12.253, "b": 2.937, "c": 6.695}, "sites": [["Fe", "4c", 0.0484, 0.25, 0.2498], ["Fe", "4c", 0.1273, 0.25, 0.6579], ["Fe", "4c", 0.3022, 0.25, 0.8746], ["Fe", "4c", 0.3469, 0.25, 0.4797], ["B", "4c", 0.0226, 0.25, 0.9384], ["B", "4c", 0.239, 0.25, 0.1736], ["B", "4c", 0.4629, 0.25, 0.9797]], "relaxed_in": "r²SCAN", "before_relaxation": {"source": "a guess, made by putting other elements into another crystal's structure, and relaxing or resizing it with learned potentials", "space_group": "Pnma", "cell": {"a": 12.26, "b": 2.951, "c": 6.713}, "sites": [["Fe", "4c", 0.0498, 0.25, 0.2503], ["Fe", "4c", 0.1273, 0.25, 0.659], ["Fe", "4c", 0.3014, 0.25, 0.8777], ["Fe", "4c", 0.3474, 0.25, 0.4827], ["B", "4c", 0.0226, 0.25, 0.9381], ["B", "4c", 0.2383, 0.25, 0.1754], ["B", "4c", 0.4633, 0.25, 0.9795]]}}, "values": {"formation_energy_eV_per_atom": -0.242, "energy_above_hull_meV_per_atom": 15, "cohesive_energy_eV_per_atom": 5.56, "band_gap_eV": 0.0, "states_at_fermi_level_per_eV_per_atom": 0.42, "unenhanced_sommerfeld_coefficient_mJ_per_K2_per_mol_of_atoms": 0.98, "density_g_per_cm3": 7.05, "volume_Å3_per_atom": 8.6, "magnetic_order": "ferromagnetic", "kind_of_order_is_decided_in_this_method": true, "net_moment_μB_per_formula_unit": 8.51, "dimensions_of_bonding": 3, "is_polar": false, "nearest_neighbours_Å": {"B–B": 1.75, "Fe–B": 2.05}, "neighbours": {"Fe1": "7 B (6 at 2.09 to 2.13 and 1 at 2.39 Å) and 10 Fe at 2.49 to 2.94 Å", "Fe2": "6 B at 2.19 to 2.27 Å and 11 Fe at 2.55 to 2.94 Å", "Fe3": "4 B (2 at 2.05, 1 at 2.09 and 1 at 2.15 Å) and 10 Fe at 2.45 to 2.94 Å", "Fe4": "6 B (2 at 2.19, 3 at 2.22 and 1 at 2.44 Å) and 11 Fe at 2.45 to 2.94 Å", "B1 and B3": "2 B at 1.75 to 1.77 Å (112 to 114° apart) and 7 Fe at 2.09 to 2.27 Å", "B2": "9 Fe at 2.05 to 2.44 Å"}, "lowest_mixture_of_other_formulas": [{"formula": "Fe3B2", "space_group": "P4/mbm", "share_of_atoms": 0.714, "formation_energy_eV_per_atom": -0.254, "structure_is_from": "OQMD"}, {"formula": "FeB", "space_group": "Cmcm", "share_of_atoms": 0.286, "formation_energy_eV_per_atom": -0.265, "structure_is_from": "the Materials Project"}], "energy_above_that_mixture_meV_per_atom": 15}, "notes_on_the_results": {"notes": ["Another structure of this formula, one built by analogy with a form of Ni₄B₃, in space group C2/c, lies 21 meV per atom above the crystal.", "The relaxed crystal is itself among the listed phases, one built by analogy with a form of Ni₄B₃."]}, "run_times": {"relaxation_and_ground_state": ["The learned potential PET-OMat, first guess at the structure, which DFT may not use (28 atoms): 12 s on 4 vCPUs (Intel Xeon).", "r²SCAN single point (28 atoms, 42 k-points, spin-polarised): 24 s on 4 vCPUs (AMD EPYC).", "r²SCAN single point, 60 runs: from 8 s (28 atoms, 198 k-points, light settings) to 3.8 min (56 atoms, 120 k-points, spin-polarised, light settings) on 16 vCPUs, summing to 41 min.", "r²SCAN relaxation, 3 runs (28 atoms, spin-polarised): from 40 s (168 k-points, 6 steps) to 87 s (144 k-points, 6 steps) on 16 vCPUs, summing to 3.0 min.", "r²SCAN single point (28 atoms, 198 k-points, spin-polarised, light settings): 7.2 min on 32 vCPUs (Intel Xeon).", "r²SCAN single point with band energies (28 atoms, 360 k-points, bands at 187 k-points, spin-polarised): 62 s on 16 vCPUs (AMD EPYC).", "Together these used 16 vCPU-hours."]}}